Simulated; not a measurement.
{"step": "HfH(NH2)CpCl2* → HfHCpCl2* + NH2*", "abbreviations": {"Cp": "cyclopentadienyl, C5H5"}, "face": "HfN(100)", "about": "Part of a network of reactions for the thermal atomic layer deposition of HfN on itself. The slab was cut from the crystal at rev-vdW-DF2's lattice (a = 4.529 Å), and is 6.9 Å thick, with its lowest 50% of atoms held and Hf and N outermost. In rev-vdW-DF2 it had the lowest surface energy of 6 endings with the film's own formula, of 6 low-index faces that aren't polar, each in its smallest cell. In rev-vdW-DF2's tests of this slab with Cl, CO and an adatom, a finer k-mesh than the energies' moved an energy of adsorption by up to 0.02 eV (1.1%), a wider cell (where the site was the same) by 0.01 eV (0.6%), and more held layers by 0.07 eV (3.0%), where the percentages are of those energies' mean size. Its low work function can bring the program's warning of density in the vacuum, but 7.5 Å more vacuum moved the energies of NH₃, NH₂ and Br by at most 0.001 eV (0.1% of their binding). Vibrations are taken on a rigid slab, so by the reduced mass the stretch of a bond to one of its N, other than H's, can be a quarter or more too low.", "method": "Plane-wave PAW DFT in our DFT code. rev-vdW-DF2 made the structures and vibrations, from starts that learned potentials proposed, and r²SCAN+rVV10, optB88-vdW and RPBE are single points on those structures. optB88-vdW is close kin to rev-vdW-DF2, so their agreement shows little, and RPBE has no dispersion, so it binds large fragments too weakly. A star marks what is adsorbed. Each fragment is alone in its cell on a clean face, where a film that grows is crowded and rough. Energies are electronic, with no zero-point energy unless they say so. The slab is Hf40N40, with its lowest 40 atoms held, in a cell of 1.03 nm² by 25 Å, with a dipole correction. Its k-mesh is 2×2 shifted for structures and 3×3 for energies, which are extrapolated from a Gaussian smearing of 0.2 eV. Each energy had a search for lower electronic states. rev-vdW-DF2's also tested for a magnet, and the other methods have spin only where it found one. Wavenumbers are with the slab held still, so by the reduced mass the stretch of a bond to one of its atoms is too low, by up to about half where that atom is much the lighter. Reactants and products are each at their lowest found, and apart, from runs that aren't among those timed here. Atoms count as bonded within 1.22 times the sum of their covalent radii plus 0.1 Å, and hollows of different stacking aren't told apart.", "search": "The learned potential PET-MAD began 18 scans and 40 guesses with the bonds half made, and refined the lowest, which it also tried at 24 other places. Another learned potential climbed from 32 copies of the lowest tops. DFT tried 2 of the lowest paths, and a lower one may exist. Moves between sites and conformers are taken to be faster than the step. One calculator jumped between all these structures, which is the likely cause of any warning on its trajectory's energy.", "known_errors": ["Against 15 barriers of small molecules on Ru, Rh, Ir and NiAl, derived from measurements (three are those of functionals that match molecular beams, one of them RPBE), the mean absolute error was 0.41 eV (46% of the mean size) in rev-vdW-DF2, 0.50 (55%) in r²SCAN+rVV10, 0.35 (39%) in optB88-vdW and 0.16 (18%) in RPBE. On average rev-vdW-DF2 put the 7 from the gas 0.56 eV (77%) too low, the 5 splittings on the surface 0.29 eV (31%) too low and the 3 recombinations 0.28 eV (22%) too high. In rev-vdW-DF2, 29 differences between them of over 0.2 eV (0.87 on average) were 58% off, and 86% had the right sign. So rev-vdW-DF2 missed our pass mark (0.2 eV and 25%, with differences under 50% off and 85% right in sign). RPBE met it. Trends between faces are barely tested. No measured case had a halogen, a precursor or a large ligand, or was on Mo or a silicide.", "In all 26 whole reactions that were checked against tabulated enthalpies (of metal halides, carbonyls and RuO₄), all four methods put the way from the gaseous precursor to the film too far uphill, by a mean 1.6 to 1.9 eV a molecule (47% to 57% of the mean size). Their spread doesn't show this error, and how it's shared among the steps is unknown.", "A random 162 steps were searched again on PET-MAD alone, about three times as hard and from another seed. In rev-vdW-DF2 its top was over 0.1 eV lower (about 14% of a typical barrier) in 24, and that much higher in 11. Only 10 of the lower ones were converged saddles that lead to the products, and those were at most 0.5 eV lower.", "As a test of the program alone, VASP made r²SCAN+rVV10 single points on the same structures for 1099 steps of smaller fragments without spin. Its barriers differed from our DFT code's by a mean 0.004 eV (0.6% of their mean size), and by at most 0.03."], "outcome": "The top is a saddle that was converged on DFT's forces, with a negative curvature along its mode. DFT relaxations from its two sides gave the structures before and after it. Those could stop at 0.05 eV/Å, so either may be a shelf and no true minimum.", "top_above_the_reactants_eV": {"rev-vdW-DF2": 0.77, "r²SCAN+rVV10": 0.79, "optB88-vdW": 0.76, "RPBE": 0.85, "range": "0.09 eV, 11% of their mean size (0.03 eV without RPBE)"}, "reaction_energy_eV": {"rev-vdW-DF2": 0.21, "r²SCAN+rVV10": 0.16, "optB88-vdW": 0.21, "RPBE": 0.42, "range": "0.26 eV, 104% of their mean size (0.05 eV without RPBE)", "signs": "agree"}, "rates": {"about": "By transition-state theory, at kT/h over the highest in free energy of the top and the two sides, with no tunnelling, diffusion or count of equivalent paths. Where two fragments meet, a constant is per site, and is to be multiplied by both coverages. The adsorbate's atoms vibrate harmonically on a rigid slab, with imaginary modes and those under 50 cm⁻¹ raised to that, which understates the entropy of what is loosely bound.", "°C": [200, 300, 400], "forward": {"rev-vdW-DF2_zero_point_change_to_the_top_eV": -0.02, "rev-vdW-DF2_prefactor_over_the_top_at_300_°C_per_s": "2.6e+12", "log10_rate_constant_per_s": {"rev-vdW-DF2": [4.4, 5.8, 6.8], "r²SCAN+rVV10": [4.1, 5.6, 6.6], "optB88-vdW": [4.5, 5.9, 6.8], "RPBE": [3.6, 5.1, 6.2], "range": [0.9, 0.8, 0.6], "range_without_RPBE": [0.4, 0.3, 0.2]}}, "backward": {"rev-vdW-DF2_zero_point_change_to_the_top_eV": 0.01, "rev-vdW-DF2_prefactor_over_the_top_at_300_°C_per_s": "4.9e+12", "log10_rate_constant_per_s": {"rev-vdW-DF2": [6.6, 7.7, 8.4], "r²SCAN+rVV10": [5.8, 7.0, 7.9], "optB88-vdW": [6.7, 7.7, 8.5], "RPBE": [8.0, 8.8, 9.4], "range": [2.2, 1.8, 1.5], "range_without_RPBE": [0.9, 0.7, 0.6]}}}, "in_rev-vdW-DF2": {"apart": {"HfH(NH2)CpCl2*": "Hf to 4 Hf and 1 N; Cl to 1 Hf (×2); H to 1 Hf; N to 1 Hf", "HfHCpCl2*": "Hf to 4 Hf and 1 N; Cl to 1 Hf (×2); H to 1 Hf", "NH2*": "N to 2 Hf"}, "along_the_path": {"before": {"eV_against_the_top_on_the_structures_mesh": -0.77, "parting_Hf1–N15_Å": 2.23, "bonded": "Hf to 4 Hf and 1 N; Cl to 1 Hf (×2); H to 1 Hf; N to 1 Hf"}, "top": {"eV_against_the_top_on_the_structures_mesh": 0.0, "parting_Hf1–N15_Å": 3.0, "bonded": "Hf to 4 Hf and 1 N; Cl to 1 Hf (×2); H to 1 Hf; N to 2 Hf"}, "after": {"eV_against_the_top_on_the_structures_mesh": -0.37, "parting_Hf1–N15_Å": 3.8, "bonded": "Hf to 4 Hf and 1 N; Cl to 1 Hf (×2); H to 1 Hf; N to 2 Hf"}}, "at_the_top": {"bonds_to_the_slab_Å": {"Hf1–N(s)": [2.32], "Hf1–Hf(s)": [3.19, 3.22, 3.53, 3.54], "Cl12–Hf(s)": [2.57], "Cl13–Hf(s)": [2.6], "H14–Hf(s)": [1.96], "N15–Hf(s)": [2.22, 2.81]}, "own_bonds_Å": {"Hf1–C2": 2.55, "Hf1–C4": 2.5, "C2–C4": 1.42, "Hf1–C6": 2.48, "C4–C6": 1.43, "Hf1–C8": 2.51, "C6–C8": 1.42, "Hf1–C10": 2.55, "C2–C10": 1.42, "C8–C10": 1.42, "Hf1–Cl12": 2.56, "Hf1–Cl13": 2.61, "Hf1–H14": 1.93}, "bader_charge_e": -1.19, "bader_charges_e": {"Hf1": 1.91, "C2": -0.11, "C4": -0.17, "C6": -0.16, "C8": -0.14, "C10": -0.13, "Cl12": -0.7, "Cl13": -0.72, "N15": -1.28}, "work_function_eV": {"clean": 2.87, "with_it": 3.19}, "d_band_centre_of_the_bonded_atoms_when_clean_eV": 1.44, "largest_move_of_a_slab_atom_Å": 0.19, "wavenumbers_cm-1": "201i 49 55 69 85 98 116 131 139 201 219 226 242 246 258 269 281 432 549 574 595 608 619 691 769 783 804 832 833 866 894 1003 1013 1057 1059 1123 1159 1250 1359 1366 1427 1429 1491 1599 3129 3135 3147 3153 3161 3363 3460", "structure_Å": "Hf1 0.00 0.00 2.43; C2 -1.31 -1.44 4.08; H3 -1.72 -2.40 3.75; C4 -1.96 -0.18 3.96; H5 -2.96 -0.02 3.58; C6 -1.08 0.80 4.51; H7 -1.28 1.86 4.60; C8 0.11 0.15 4.93; H9 0.98 0.63 5.36; C10 -0.04 -1.24 4.66; H11 0.71 -2.00 4.83; Cl12 2.34 -1.04 2.54; Cl13 1.35 2.23 2.55; H14 -0.40 -1.81 1.89; N15 -1.94 2.24 1.93; H16 -1.19 2.77 2.38; H17 -2.67 2.07 2.63; Hf(s) -0.72 -1.95 -0.03; Hf(s) 1.34 2.15 -0.05; Hf(s) -1.77 1.12 0.03; Hf(s) 2.35 -0.96 -0.03; N(s) 0.31 0.12 0.13; Hf(s) -2.71 4.07 -0.05"}}, "run_times": ["a search for a fragment's poses with the learned potential PET-MAD (97 atoms): 653 s on 16 vCPUs (Intel Xeon).", "a search for a step's saddles with the learned potential PET-MAD (97 atoms): 1,035 s on 16 vCPUs (AMD EPYC).", "rev-vdW-DF2 search for a saddle and its ends in our DFT code, with the learned potential PET-MAD choosing the steps (97 atoms): 1,366 s on 16 vCPUs (Intel Xeon).", "rev-vdW-DF2 relaxation of a slab in our DFT code (80 atoms): 41 s on 16 vCPUs (AMD EPYC).", "rev-vdW-DF2 single point on a slab in our DFT code, with a search for lower electronic states, 3 runs (80 to 97 atoms): 50 to 722 s each on 16 vCPUs (AMD EPYC, Intel Xeon).", "r²SCAN+rVV10 single point on a slab in our DFT code, with a search for lower electronic states, 2 runs (80 to 97 atoms): 185 to 474 s each on 16 vCPUs (AMD EPYC, Intel Xeon).", "optB88-vdW single point on a slab in our DFT code, with a search for lower electronic states, 2 runs (80 to 97 atoms): 68 to 142 s each on 16 vCPUs (AMD EPYC, Intel Xeon).", "RPBE single point on a slab in our DFT code, with a search for lower electronic states, 2 runs (80 to 97 atoms): 60 to 71 s each on 16 vCPUs (AMD EPYC, Intel Xeon).", "searches for saddles and their ends with a learned potential, and not DFT (97 atoms): 30 s on one shared H100.", "rev-vdW-DF2 force constants of an adsorbate by finite differences in our DFT code, 3 runs (97 atoms): 1,251 to 1,311 s each on 16 vCPUs (AMD EPYC, Intel Xeon)."]}